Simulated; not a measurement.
{"formula": "CuScSe2", "space_group": "C2/m", "property": "effective masses", "method": {"name": "r²SCAN without spin–orbit coupling or phonons, as the bare bands' conductivity masses, averaged over each edge's carriers at 300 K", "program": "The DFT code and BoltzTraP2 26.3.1"}, "notes": ["A carrier's mass is the harmonic mean over directions.", "The distance to the next band is the least at one k-point, among the states within 0.1 eV of the edge.", "The remaining notes are on the crystal's structure and ground state.", "r²SCAN puts Cu's and Ag's filled d levels too high, so such a compound's gap is typically 0.6 to 1.1 eV too narrow, and can close."], "caution": "Some of these results are doubtful; see the notes after them.", "values": {"electron_mass_mₑ": 0.51, "electron_masses_by_direction_mₑ": {"at 16° from the normal to the bc plane": 0.31, "along b": 0.5, "at 16° from c": 1.7}, "electron_density_of_states_mass_mₑ": 0.58, "effective_density_of_conduction_states_at_300_K_per_cm3": 1.1e+19, "conduction_bottom_at": "Γ", "distance_to_the_next_conduction_band_eV": 0.65, "hole_mass_mₑ": 0.53, "hole_masses_by_direction_mₑ": {"along b": 0.45, "at 11° from the normal to the bc plane": 0.54, "at 11° from c": 0.62}, "hole_density_of_states_mass_mₑ": 0.86, "effective_density_of_valence_states_at_300_K_per_cm3": 2e+19, "valence_top_at": "Γ", "distance_to_the_next_valence_band_eV": 0.0}, "structure": {"cell": {"a": 14.423, "b": 3.898, "c": 6.697, "beta": 116.62}, "sites": [["Cu", "4i", 0.1878, 0, 0.5295], ["Sc", "2a", 0, 0, 0], ["Sc", "2d", 0, 0.5, 0.5], ["Se", "4i", 0.1164, 0, 0.7882], ["Se", "4i", 0.3769, 0, 0.7216]], "relaxed_in": "r²SCAN", "starting_structure": "a calculated one from the Open Quantum Materials Database"}, "ground_state": {"method": "r²SCAN", "program": "dft", "energy_above_hull_meV_per_atom": 35, "magnetic_order": "none"}, "notes_on_the_results": {"notes": ["The gap of these bands, 0.77 eV, is well under HSE06's with spin–orbit coupling, 1.31, so their edges may be other states than the real ones, or have other shapes.", "The remaining notes are on the crystal's structure and ground state.", "The crystal lies 35 meV per atom above another structure of this formula, one from the Materials Project in space group C2/m too but with its atoms arranged differently."], "on_the_method": {"known_error": "These bands' gap is far from HSE06's, which our tests don't cover, and a light band's mass can then be off by a factor of two or more."}}, "run_times": {"this_property": ["r²SCAN single point with band energies (8 atoms, 135 k-points, bands at 95 k-points): 18 s on 4 vCPUs (AMD EPYC).", "r²SCAN single point with band energies, 4 runs (8 atoms, 135 k-points): from 9 s (bands at 263 k-points) to 14 s (bands at 320 k-points) on 16 vCPUs (Intel Xeon), summing to 48 s.", "BoltzTraP2, band interpolation and Boltzmann transport (8 atoms, 5 bands, 613 irreducible k-points): 8 s on 4 vCPUs (Intel Xeon).", "Together these used 15 vCPU-minutes."]}}